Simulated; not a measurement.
{"formula": "Cs2PdPoO6", "space_group": "P-3m1", "property": "electric field gradients and quadrupole couplings", "method": {"name": "r²SCAN", "program": "dft", "known_error": "In our tests on 74 crystals, 83 quadrupole couplings of various elements lay typically 10% from the measured ones, and within 25% four times in five, though small ones can be far off."}, "notes": ["The gradients are for atoms at rest. Vzz is the tensor's principal value of largest size. A coupling is the size of eQVzz/h, for the isotope's tabulated quadrupole moment Q (Stone, IAEA, INDC(NDS)-0833, 2021).", "Spin–orbit coupling is left out, which can move the gradients at and beside Po. In our tests it moved some heavy elements' by next to nothing, and Bi's in Bi₂Se₃ by over half.", "We haven't compared a gradient at Po with measurement, so the known error doesn't cover it.", "The remaining notes are on the crystal's structure and ground state.", "Nearly all the compounds of Po from which the hull is built are copies of like elements' compounds, so a missing competing phase is likelier than usual.", "In our tests on compounds of Rh, Ir, Pd, Pt or Au with oxygen or a halogen, the gap in r²SCAN was typically 30 to 50% narrower than HSE06's, which may itself be too wide."], "values": {"sites": {"Cs": {"Vzz_1e21_V_per_m2": 5.89, "asymmetry": 0.0, "isotope": "133Cs", "quadrupole_coupling_size_MHz": 0.488, "highest_NQR_line_MHz": 0.105}, "Pd": {"Vzz_1e21_V_per_m2": null}, "Po": {"Vzz_1e21_V_per_m2": -13.1, "asymmetry": 0.0}, "O": {"Vzz_1e21_V_per_m2": -14.4, "asymmetry": 0.33, "Vzz_axis": "at right angles to c", "isotope": "17O", "quadrupole_coupling_size_MHz": 8.89, "highest_NQR_line_MHz": 2.61}}}, "structure": {"cell": {"a": 6.496, "c": 5.538}, "sites": [["Cs", "2d", "1/3", "2/3", 0.1708], ["Pd", "1a", 0, 0, 0], ["Po", "1b", 0, 0, 0.5], ["O", "6i", 0.1345, 0.8655, 0.7578]], "relaxed_in": "r²SCAN", "starting_structure": "a guess, made by putting other elements into another crystal's structure, with its cell estimated from like compounds, by learned potentials and a fit to DFT's volumes"}, "ground_state": {"method": "r²SCAN", "program": "dft", "energy_above_hull_meV_per_atom": 3, "magnetic_order": "none"}, "notes_on_the_results": {"notes": ["In 10²¹ V/m², Vzz comes out as +8.95 (asymmetry 0.00) at Pd. That isn't given as a value, since it's what is left of large parts that cancel, on which our codes have disagreed.", "By Löwdin's projections, O's p orbital along the axis of Vzz holds 1.85 electrons, and the two across it 1.51 each on average. These counts move charge from anions to cations, so they compare only between sites with like neighbours, and to about 0.03 electron. In our tests such counts followed large changes of a gradient, but not always those of about 10%."]}, "run_times": {"this_property": ["r²SCAN single point with electric field gradients (10 atoms, 243 k-points): 17 s on 4 vCPUs (Intel Xeon).", "r²SCAN single point (10 atoms, 243 k-points): 32 s on 4 vCPUs (Intel Xeon).", "Together these used 3.3 vCPU-minutes."]}}